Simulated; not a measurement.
{"defect": "interstitial H", "place": "1.5 Å into the amorphous SiO₂ from interface 1, monoclinic ZrO₂(001) under amorphous SiO₂", "stack": "monoclinic ZrO₂(001) on amorphous SiO₂", "series": ["interstitial H in a stack of monoclinic ZrO₂(001) on amorphous SiO₂, by its depth at interface 1, monoclinic ZrO₂(001) under amorphous SiO₂"], "model": "The clean cell has 267 atoms and is 11.6 × 11.7 Å in the plane. It repeats 13 Å of monoclinic ZrO₂ and 14 Å of amorphous SiO₂, with no vacuum. The periodic stack has 13 Å of monoclinic ZrO₂(001), at its own lattice, and 14 Å of amorphous SiO₂, with two abrupt interfaces and no hydrogen. The glass was melted and quenched between the crystal's faces, with springs to keep the crystal whole, on the learned potential NEP89, and then annealed on the learned potential PET-MAD, while a restraint kept the layers from polarising along the normal. This one was chosen from 8 that r²SCAN relaxed, by their energies, gaps, built-in fields and odd coordinations. It was made with Hf, of which Zr then replaced all. r²SCAN aged it by keeping whichever of 419 local disturbances lowered it, and relaxed its atoms and its period. It is one model of many possible local structures.", "method": "Plane-wave PAW DFT in our DFT code, with waves that fade out about a cutoff of 510 eV and end at 561, the one k-point (¼, ¼, ¼) and 0.01 eV of Gaussian smearing. The meta-GGA r²SCAN and the screened hybrid HSE06 each relaxed all the atoms, at a fixed lattice. The learned potential PET-MAD, which knows no charge, relaxed 72 starts near this site and proposed 24 forms. Rough neutral single points, and then the relaxed states' orbitals, suggested which charges could be stable with the Fermi level between about -0.5 and 6.8 eV on HSE06's scale below. No charge past ±4 was tried, nor past ±2 in a cell that differs from the clean one only by an O atom or an added H. r²SCAN relaxed the likeliest forms, and some that were built by rule, with the charge +1, 0 or −1. In each charge that it held, it also relaxed any new form among the lowest two that another learned potential found from those forms and 32 or more distortions. That search had two rounds, whose starts and forms are counted together, repeats included. The second had more and other distortions, and handed up to twice as many forms to r²SCAN. HSE06 relaxed the lowest of them and further starts, with the charge +1, 0 or −1. Each charge's lowest state was then solved again, in every functional, with a free spin and a search for lower electronic states. A charge counts only if it stays at the defect. Its periodic images are removed by this study's own solution of Komsa and Pasquarello's model, with a Gaussian charge and a fitted dipole between layers of calculated permittivity, lined up at the far atoms. As a check, HSE06 relaxed each state again in a cell of twice the area, without that search. A layer's band edges are calculated apart, in the same functional on a k-mesh, and lined up by the potential at its inner atoms. They are the bulk material's, and lack a thin layer's confinement, though a monolayer's are those of the lone sheet. A crystal's have r²SCAN's shift from spin–orbit coupling, which nothing else has, and a glass's lie in the tails of its bands. No energy has vibrations or temperature.", "known_errors": "Against 10 measured levels of dangling bonds at Si and SiC under SiO₂, HSE06 was 0.58 eV off on average (28% of the gap). That failed our check, as it did no better between like cases than predicting no change. On Si its +1/0 levels were on average 0.31 eV too low (28%), and its 0/−1 levels 0.13 eV too high (12%). On SiC those of a C adatom over a second-layer C, which may not be the measured centre, were 2.01 eV too high (62%). Against 46 measured levels of main-group defects in bulk crystals, placed in the middle of such stacks' channels, HSE06 gave a value for 43, and was 0.13 eV off on average (7% of the gap). That missed our marks, but beat predicting no change between like cases. Against 24 measured levels of transition metals placed likewise, HSE06 was 0.18 eV off on average (13% of the gap). That passed our check. Against 9 measured levels in insulators, which are less surely assigned, HSE06 gave a value for 7, and was 0.54 eV off on average (8% of the insulator's calculated gap), mostly too low. That missed our marks, but beat predicting no change between like cases. Against 36 measured valence offsets at insulators, HSE06 was 0.73 eV off on average (36% of their size), mostly too low. That missed our marks, but beat predicting no change between like cases. HSE06's isotropic hyperfine couplings were a median of 22% from 9 measured ones. That missed our marks, but beat predicting no change between like cases. A 4×4 k-mesh moved r²SCAN's formation energies of seven defects by up to 0.03 eV (about 1%) in a stack on Si that is 12 Å wide, and a Si vacancy's by 0.18 eV (about 5%) in one of 11 Å. The search for forms had one round unless the method says two, and it can miss a lower one, above all in a glass. After one round, a harder search put some charge over 0.1 eV lower in r²SCAN in 18 of 70 random defects, by 0.55 eV on average (19% of those formation energies) and up to 1.3. After two, a third round did so in 8 of 50 others, by 0.47 eV on average (23% of those formation energies) and up to 1.0. A state with fewer than two unpaired electrons had our DFT code's light search for lower electronic states, and its standard one lowered none of 180 such states. In 139 defects, VASP's r²SCAN levels on the same structures differed by 0.02 eV on average (0.8% of the first layer's HSE06 gap).", "notes": ["In HSE06 these atoms have left their sites in the clean stack, by up to 1.7 Å: in charge +1, O245 and O260; in charge −1, Si166. The energies and levels of such a charge include that rearrangement.", "In HSE06's charge 0 the H is no atom or hydride, but still a proton on an anion, and each electron beyond charge +1 lies on the stack's own atoms beside it.", "A cell of twice the area moves HSE06's energy of charge +1 by +0.46 eV, so the values aren't converged to better than that.", "The defect may have further levels in its own layer's wider gap, since a charge whose orbital lies in the bands of monoclinic ZrO₂ can't be kept on it here.", "In charge +1 it lies 2.6 Å into the amorphous SiO₂ from interface 1, monoclinic ZrO₂(001) under amorphous SiO₂.", "At a level outside the gap of monoclinic ZrO₂, one of the two charges would in time give its carrier to those bands. It stays at the defect here, since this thin cell's gap is wider or its own atoms hold it."], "conventions": "Edges, levels and orbitals count from each functional's own valence edge of monoclinic ZrO₂, where that layer comes nearest to the defect. A formation energy has the Fermi level there, and exchanges atoms with H₂ molecules. Atoms keep their numbers in the clean stack. The near atoms' places count from the defect's centre, with z across the layers. Each is at its periodic image nearest that, so a bond may cross the cell's edge. An IAO charge is an atom's charge in our DFT code's intrinsic atomic orbitals. A distortion includes any shift of whole layers against each other, which so small a cell can exaggerate.", "band_edges_eV": {"HSE06": {"monoclinic ZrO₂": {"valence": 0.0, "conduction": 5.21}, "amorphous SiO₂": {"valence": -0.54, "conduction": 6.93}}, "HISS": {"monoclinic ZrO₂": {"valence": 0.0, "conduction": 6.04}, "amorphous SiO₂": {"valence": -0.62, "conduction": 7.92}}, "TASK": {"monoclinic ZrO₂": {"valence": 0.0, "conduction": 4.91}, "amorphous SiO₂": {"valence": -0.45, "conduction": 8.05}}, "r²SCAN": {"monoclinic ZrO₂": {"valence": 0.0, "conduction": 4.15}, "amorphous SiO₂": {"valence": -0.39, "conduction": 5.97}}, "G₀W₀ from HSE06, in the bulk crystal, on HSE06's scale, with no like correction to the defect's levels": {"known_error": "G₀W₀'s edges aren't shown to be better than the hybrids'. It has no vertex terms or vibrations, its gap of Si is 1.41 eV, or 26% over the 1.12 measured at room temperature, and a start from r²SCAN made seven crystals' gaps 6 to 15% narrower.", "monoclinic ZrO₂": {"valence": -0.73, "conduction": 5.27}}}, "lowest held charges as the Fermi level rises through the gap of monoclinic ZrO₂": {"HSE06": ["+1", "−1"], "HISS": ["+1", "−1"], "TASK": ["+1", "−1"], "r²SCAN": ["+1", "−1"]}, "charge_transition_levels": [{"charges": "+1/0", "eV": {"HSE06": 5.35, "HISS": 6.01, "TASK": 5.46, "r²SCAN": 4.45}, "against monoclinic ZrO₂": {"over the conduction edge": ["HSE06", "TASK", "r²SCAN"], "in the gap": ["HISS"]}, "in_HSE06": {"both_charges_can_be_the_lowest": false, "mass_weighted_distortion_angstrom_root_u": 25.6, "that without the shift of the whole monoclinic ZrO₂ against the rest": 21.7, "note": "The two charges differ in their bonds, so the distortion and any relaxation energy include that rebonding, which may have a barrier.", "from the edges of monoclinic ZrO₂, eV": {"over_valence": 5.35, "under_conduction": -0.14}, "from the edges of amorphous SiO₂, eV": {"over_valence": 5.89, "under_conduction": 1.58}, "at the fixed atoms of charge 0": {"vertical_level_eV": 3.7, "relaxation_energy_eV": 1.65}, "eV in a cell of twice the area": 4.9}}, {"charges": "+1/−1", "eV": {"HSE06": 4.33, "HISS": 4.99, "TASK": 3.86, "r²SCAN": 3.55}, "against monoclinic ZrO₂": {"in the gap": ["HSE06", "HISS", "TASK", "r²SCAN"]}, "in_HSE06": {"both_charges_can_be_the_lowest": true, "mass_weighted_distortion_angstrom_root_u": 24.3, "note": "The two charges differ in their bonds, so the distortion and any relaxation energy include that rebonding, which may have a barrier.", "from the edges of monoclinic ZrO₂, eV": {"over_valence": 4.33, "under_conduction": 0.88}, "from the edges of amorphous SiO₂, eV": {"over_valence": 4.87, "under_conduction": 2.6}, "eV in a cell of twice the area": 4.1}}, {"charges": "0/−1", "eV": {"HSE06": 3.31, "HISS": 3.97, "TASK": 2.26, "r²SCAN": 2.64}, "against monoclinic ZrO₂": {"in the gap": ["HSE06", "HISS", "TASK", "r²SCAN"]}, "in_HSE06": {"both_charges_can_be_the_lowest": false, "mass_weighted_distortion_angstrom_root_u": 14.1, "note": "The two charges differ in their bonds, so the distortion and any relaxation energy include that rebonding, which may have a barrier.", "from the edges of monoclinic ZrO₂, eV": {"over_valence": 3.31, "under_conduction": 1.9}, "from the edges of amorphous SiO₂, eV": {"over_valence": 3.85, "under_conduction": 3.62}, "eV in a cell of twice the area": 3.3}}], "U = E(q+1) + E(q−1) − 2E(q), in eV, by q": {"0": {"HSE06": -2.04, "HISS": -2.04, "TASK": -3.2, "r²SCAN": -1.81}}, "charge_states": [{"charge": "+1", "formation_energy_eV": {"HSE06": -4.09, "HISS": -4.68, "r²SCAN": -3.18}, "in_HSE06": {"net_spin_moment_mu_B": 0, "atoms": [{"atom": "H268", "bonds_angstrom": {"O260": 0.963}, "iao_charge": 0.41}, {"atom": "Zr47", "bonds_angstrom": {"O241": 1.957, "O117": 2.053, "O129": 2.089, "O138": 2.164, "O265": 2.2, "O105": 2.257}, "iao_charge": 1.66, "iao_charge_in_the_clean_stack": 1.69}, {"atom": "O245", "bonds_angstrom": {"Si166": 1.606, "Si155": 1.617}, "bond_angles_degrees": [164.8], "iao_charge": -0.92, "iao_charge_in_the_clean_stack": -0.86}, {"atom": "Si166", "bonds_angstrom": {"O266": 1.604, "O245": 1.606, "O138": 1.642, "O265": 1.65}, "bond_angles_degrees": [93.4, 104.3, 105.9, 111.7, 115.8, 121.7], "iao_charge": 1.74, "iao_charge_in_the_clean_stack": 1.76}, {"atom": "O260", "bonds_angstrom": {"H268": 0.963, "Si160": 1.608}, "bond_angles_degrees": [120.1], "iao_charge": -0.85, "iao_charge_in_the_clean_stack": -0.91}], "new_bonds_angstrom": {"Zr2–O230": 2.67, "Si166–O245": 1.61, "O260–H268": 0.96}, "broken_bonds_angstrom": {"Zr47–O245": 3.6, "Si166–O260": 3.36}, "largest_move_of_a_host_atom_angstrom": {"within 5 Å": 1.71, "beyond": 1.13}, "included_correction_for_periodic_images_eV": 0.01, "near_atoms_angstrom": {"O266": [-0.8, 0.83, -0.81], "H268": [-1.03, 0.06, 1.13], "O260": [-1.53, -0.1, 1.94], "Zr50": [0.6, 0.5, -2.42], "O135": [1.69, -1.24, -1.67], "Si166": [-2.1, 1.77, -0.79], "O133": [2.36, 1.18, -1.24], "O142": [3.15, -0.71, 0.55], "O255": [0.57, 2.73, -1.92], "Si157": [1.89, 2.71, -0.97], "O130": [-1.13, -0.2, -3.26], "Si171": [3.18, -1.01, -1.0], "Si160": [-1.41, 0.91, 3.18], "O245": [-2.79, 2.23, 0.58], "O194": [1.64, 3.18, 0.55], "O196": [0.09, 1.52, 3.3], "O265": [-3.33, 1.12, -1.67], "O138": [-2.01, 3.12, -1.72], "Si155": [-3.18, 3.0, 1.95], "Zr47": [-3.9, 2.95, -2.77], "O105": [-3.43, 1.34, -4.28], "O117": [-2.63, 3.88, -4.09], "O129": [-5.72, 2.03, -3.23], "O241": [-4.83, 4.58, -2.22]}}, "change of HSE06's formation energy in a cell of twice the area, eV": 0.46, "higher_forms_without_the_electronic_search": {"r²SCAN": [{"eV_higher": 0.43, "net_spin_moment_mu_B": 0, "new_bonds_angstrom": {"Si166–O245": 1.8, "O266–H268": 0.96}}, {"eV_higher": 0.48, "net_spin_moment_mu_B": 0, "new_bonds_angstrom": {"O266–H268": 0.96}}, {"eV_higher": 1.02, "net_spin_moment_mu_B": 0, "new_bonds_angstrom": {"O227–H268": 0.98}}, {"eV_higher": 1.37, "net_spin_moment_mu_B": 0, "new_bonds_angstrom": {"O260–H268": 0.98}}]}}, {"charge": "0", "formation_energy_eV": {"HSE06": 1.26, "HISS": 1.33, "r²SCAN": 1.28}, "in_HSE06": {"net_spin_moment_mu_B": 1, "atoms": [{"atom": "H268", "bonds_angstrom": {"O266": 0.961}, "iao_charge": 0.44}, {"atom": "Zr43", "bonds_angstrom": {"O93": 2.088, "O129": 2.104, "O111": 2.177, "O133": 2.229, "O253": 2.302, "O108": 2.384, "O141": 2.433}, "iao_charge": 1.51, "iao_charge_in_the_clean_stack": 1.68}, {"atom": "Zr50", "bonds_angstrom": {"O111": 2.089, "O130": 2.128, "O135": 2.2, "O104": 2.201, "O133": 2.222, "O266": 2.23, "O255": 2.346}, "iao_charge": 1.49, "iao_charge_in_the_clean_stack": 1.66}], "new_bonds_angstrom": {"O266–H268": 0.96}, "largest_move_of_a_host_atom_angstrom": {"within 5 Å": 0.18, "beyond": 0.11}, "hirshfeld_spins": {"Zr43": 0.35, "Zr50": 0.34}, "hyperfine_couplings_MHz": [{"atom": "Zr43", "isotope": "Zr-91", "isotropic": 61.8, "principal_values": [41.8, 63.6, 80.2]}, {"atom": "Zr50", "isotope": "Zr-91", "isotropic": 51.2, "principal_values": [31.0, 55.4, 67.1]}, {"atom": "O111", "isotope": "O-17", "isotropic": 2.3, "principal_values": [-10.1, 6.9, 10.0]}, {"atom": "H268", "isotope": "H-1", "isotropic": 7.0, "principal_values": [5.4, 5.6, 9.8]}], "localised_orbitals": [{"eV": 4.11, "spin": "up", "filling": 1.0, "share_on_the_near_atoms": 0.41, "largest_shares": {"Zr43": 0.29, "Zr50": 0.29, "O111": 0.08, "O253": 0.04}}], "included_correction_for_periodic_images_eV": 0.0, "near_atoms_angstrom": {"H268": [0.0, 0.0, 0.0], "O266": [-0.23, 0.53, -0.77], "Si166": [-1.67, 1.38, -0.56], "O260": [-1.75, 1.1, 1.04], "Zr50": [0.98, 0.39, -2.64], "O135": [1.83, -1.39, -1.67], "O133": [2.53, 1.17, -1.26], "O265": [-2.81, 0.65, -1.41], "O142": [3.15, -0.77, 0.52], "O255": [0.71, 2.62, -1.97], "O130": [-0.9, -0.39, -3.26], "Si157": [1.98, 2.67, -0.97], "O138": [-1.69, 2.82, -1.33], "O194": [1.54, 3.17, 0.52], "Si160": [-1.91, 1.6, 2.58], "Si171": [3.3, -1.23, -0.98], "O196": [-0.53, 2.29, 3.04], "O104": [1.34, -1.05, -4.27], "O111": [2.1, 1.5, -4.01], "O253": [4.35, -0.44, -1.95], "O141": [3.26, 3.5, -1.55], "Zr43": [3.97, 1.61, -2.9], "O93": [4.42, 0.63, -4.69], "O129": [-5.5, 1.86, -3.03], "O108": [3.71, 3.6, -4.19]}}, "change of HSE06's formation energy in a cell of twice the area, eV": 0.01, "higher_forms_without_the_electronic_search": {"r²SCAN": [{"eV_higher": 0.22, "net_spin_moment_mu_B": 1, "new_bonds_angstrom": {"Zr50–O98": 2.67, "O133–Si171": 1.65, "O266–H268": 0.96}, "broken_bonds_angstrom": {"Zr50–O133": 2.92, "Si171–O248": 2.77}}, {"eV_higher": 0.97, "net_spin_moment_mu_B": 1, "new_bonds_angstrom": {"O149–H268": 0.98, "Si161–O249": 1.76}, "broken_bonds_angstrom": {"Zr44–O149": 2.87, "Zr47–O265": 3.15, "O138–Si166": 3.96}}]}}, {"charge": "−1", "formation_energy_eV": {"HSE06": 4.57, "HISS": 5.3, "r²SCAN": 3.92}, "in_HSE06": {"net_spin_moment_mu_B": 0, "atoms": [{"atom": "H268", "bonds_angstrom": {"Si166": 1.463}, "iao_charge": -0.2}, {"atom": "Zr47", "bonds_angstrom": {"O138": 1.927, "O241": 1.951, "O245": 2.002, "O129": 2.209, "O105": 2.558, "O117": 2.559}, "iao_charge": 1.64, "iao_charge_in_the_clean_stack": 1.69}, {"atom": "O265", "bonds_angstrom": {"Si166": 1.627, "Zr41": 1.985}, "bond_angles_degrees": [132.2], "iao_charge": -0.84, "iao_charge_in_the_clean_stack": -0.86}, {"atom": "O138", "bonds_angstrom": {"Zr47": 1.927, "Zr45": 1.959}, "bond_angles_degrees": [122.0], "iao_charge": -0.72, "iao_charge_in_the_clean_stack": -0.88}, {"atom": "Si166", "bonds_angstrom": {"H268": 1.463, "O266": 1.609, "O260": 1.618, "O265": 1.627}, "bond_angles_degrees": [103.2, 106.6, 110.3, 110.8, 111.3, 114.6], "iao_charge": 1.53, "iao_charge_in_the_clean_stack": 1.76}], "new_bonds_angstrom": {"Si166–H268": 1.46}, "broken_bonds_angstrom": {"Zr47–O265": 3.26, "O138–Si166": 3.74}, "largest_move_of_a_host_atom_angstrom": {"within 5 Å": 1.79, "beyond": 0.51}, "included_correction_for_periodic_images_eV": 0.04, "near_atoms_angstrom": {"O266": [0.08, 0.32, -0.65], "Si166": [-1.29, -0.27, -0.05], "H268": [-1.21, -1.73, 0.08], "O260": [-1.53, 0.22, 1.47], "Zr50": [0.8, 0.45, -2.46], "O265": [-2.47, 0.14, -1.09], "O135": [1.88, -1.33, -1.74], "O133": [2.62, 1.22, -1.3], "O255": [0.67, 2.63, -1.93], "O142": [3.24, -0.68, 0.48], "O130": [-0.91, -0.29, -3.27], "Si160": [-1.79, 1.22, 2.68], "Si157": [1.98, 2.69, -0.98], "O194": [1.65, 3.18, 0.53], "Si171": [3.32, -1.09, -1.04], "O196": [-0.44, 2.02, 3.06], "O138": [-1.92, 2.96, -1.83], "Zr41": [-2.95, -0.53, -2.9], "O245": [-4.18, 2.61, -0.2], "Zr45": [-0.71, 4.07, -2.9], "Zr47": [-3.82, 2.92, -2.15], "O105": [-3.26, 1.27, -4.02], "O117": [-2.53, 3.89, -4.13], "O129": [-5.57, 1.96, -3.09], "O241": [-4.68, 4.67, -2.2]}}, "change of HSE06's formation energy in a cell of twice the area, eV": 0.0, "higher_forms_without_the_electronic_search": {"r²SCAN": [{"eV_higher": 0.22, "net_spin_moment_mu_B": 0, "new_bonds_angstrom": {"Si152–H268": 1.46}, "broken_bonds_angstrom": {"Si152–O233": 2.9}}, {"eV_higher": 0.34, "net_spin_moment_mu_B": 0, "new_bonds_angstrom": {"O133–Si171": 1.8, "Si157–H268": 1.47}}, {"eV_higher": 0.43, "net_spin_moment_mu_B": 0, "new_bonds_angstrom": {"Zr41–H268": 1.91, "Zr46–H268": 2.08}, "broken_bonds_angstrom": {"Zr41–O227": 3.76}}, {"eV_higher": 0.66, "net_spin_moment_mu_B": 0, "new_bonds_angstrom": {"Si171–H268": 1.48}}, {"eV_higher": 1.26, "net_spin_moment_mu_B": 0, "new_bonds_angstrom": {"Si161–H268": 1.5}}, {"eV_higher": 1.37, "net_spin_moment_mu_B": 0, "new_bonds_angstrom": {"Zr50–H268": 1.97, "Si171–H268": 1.6}, "broken_bonds_angstrom": {"Zr43–O141": 3.59, "Zr50–O133": 3.52}}, {"eV_higher": 1.7, "net_spin_moment_mu_B": 0, "new_bonds_angstrom": {"O266–H268": 0.96}}]}}], "agreement_of_the_functionals": {"formation_energies_of_one_sign": "3 of 3"}, "run_times": ["r²SCAN relaxation in our DFT code, 24 runs (267 to 268 atoms): 86 to 1,478 s each on 16 vCPUs (AMD EPYC, Intel Xeon, Intel Xeon 6975P-C, Intel Xeon Platinum 8175M).", "search of the defect's forms with the learned potential PET-MAD, 2 runs (268 atoms): 410 to 418 s each on 16 vCPUs (AMD EPYC).", "r²SCAN single point with a search for lower states in our DFT code, 5 runs (267 to 268 atoms): 264 to 1,514 s each on 16 vCPUs (AMD EPYC, Intel Xeon).", "r²SCAN rough single points on the proposed forms in our DFT code, 4 runs (268 atoms): 105 to 322 s each on 16 vCPUs (AMD EPYC, Intel Xeon).", "relaxations with a learned potential, and not DFT, 6 runs (268 atoms): 9 to 21 s each on one shared H100.", "HSE06 relaxation in our DFT code, 3 runs (267 to 268 atoms): 598 to 1,087 s each on 16 vCPUs (AMD EPYC, Intel Xeon).", "HSE06 single point with a search for lower states in our DFT code, 5 runs (267 to 268 atoms): 864 to 2,615 s each on 32 vCPUs (AMD EPYC, Intel Xeon).", "HSE06 relaxation in our DFT code, 2 runs (268 atoms): 560 to 1,151 s each on 32 vCPUs (AMD EPYC, Intel Xeon).", "HISS single point with a search for lower states in our DFT code, 3 runs (268 atoms): 953 to 2,525 s each on 32 vCPUs (AMD EPYC, Intel Xeon).", "HISS single point with a search for lower states in our DFT code (267 atoms): 72 s on one H100.", "TASK single point with a search for lower states in our DFT code, 4 runs (267 to 268 atoms): 221 to 515 s each on 16 vCPUs (AMD EPYC, Intel Xeon, Intel Xeon 6975P-C).", "HSE06 relaxation in our DFT code (534 atoms): 2,003 s on 60 vCPUs (Intel Xeon).", "HSE06 relaxation in our DFT code, 3 runs (535 atoms): 60 to 131 s each on one H100."]}